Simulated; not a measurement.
{"title": "Selective deposition: binding and first reactions of SiMe₂Cl₂ [dichlorodimethylsilane] on bare TiN(100)", "notation": "A star marks what is bound to the surface. Me is methyl.", "series": [{"series": "Selective deposition: SiMe₂Cl₂ [dichlorodimethylsilane] on each surface", "what_changes": "the surface"}, {"series": "Selective deposition: each inhibitor on bare TiN(100)", "what_changes": "the inhibitor"}], "method": {"slab": "The slab was cut from the bulk crystal, with 4 atomic layers. The lowest 2 are held at the bulk's places. For this record DFT relaxed all but the 52 held atoms of the slab's 104 (Ti₅₂N₅₂), in a periodic cell of 10.77 by 10.77 Å at 90° (1.16 nm²) that is 25 Å high.", "dft": "Plane-wave PAW DFT, with a cutoff of 510 eV (around which the plane waves fade out), a 3×3 mesh of k-points centred on Γ, Gaussian smearing of 0.2 eV and a dipole correction. Each gas is one molecule in a box, at the same cutoff. Structures were converged on r²SCAN+rVV10's own forces, to 0.03 eV/Å unless a doubt says otherwise, by our optimiser, in which a learned potential only chooses the next point. Each energy is then a single point with a search for lower electronic states, magnetic ones included. The values in optB88-vdW, rev-vdW-DF2 and RPBE are such single points on r²SCAN+rVV10's structures, and not those methods' own minima or saddles. RPBE has no dispersion term, so can put a state that dispersion binds, as it does a large adsorbed molecule, far too high.", "search_for_poses": "Poses of the whole molecule were proposed by the learned potential PET-MAD-S 1.6.0 and another learned potential, from 240 starts and by brief heating. DFT relaxed 6 of the lowest. The bound state is the lowest that stayed whole, of those and of the reactions' own starts, and a lower one may exist.", "search_for_reactions": "The sorts of reaction were chosen by rule, from the molecule's groups and the face's sites. Each was searched with the potential PET-MAD (PET-MAD-S 1.6, learned from r²SCAN without spin), with D3(BJ) added, from many docked starts at a few sites of each kind and from the lowest poses, by climbing from half-made bonds and by driving them. DFT followed the likeliest paths of the likeliest sorts, going by their tops and by how firmly their products are held. A product is its own path's, and a lower one may lie at another site. A saddle has a negative curvature in DFT, and was followed down on both sides. No barrier was searched for between the gas, the bound state and a path's own start. A lower path, or another reaction altogether, may exist.", "warnings": "The optimiser's points go through the program's interface for dynamics, which can warn of a trajectory's energy whenever the search jumps to an unrelated structure. A real change of electronic state at a given structure shows against its single point, and is then listed as a doubt.", "states": "All of these are r²SCAN+rVV10's, unless a key names another method. An atom's number is its place in the cell, and a bonded neighbour is any atom within about 1.3 times the sum of the covalent radii, which at a saddle can be a mere contact. Energies count from the surface before the step, with any arriving gas far away. An imaginary wavenumber is from DFT's curvature along a direction that the optimiser's model gave, so its size is a lower limit. Where a molecule has no bound empty level, its LUMO is a state of its box. A d band's centre is taken from 10 eV below the Fermi level to 5 eV above. The dipole is the whole cell's, and is positive where its positive end is on top. Lists of vibrations hold the other atoms still, and so can give a smaller imaginary one. Positions are those of the molecule and the atoms that hold it, with the vacuum along +z."}, "known_errors": ["This method's transition states missed our check against measurements: r²SCAN+rVV10 put 18 of 19, mostly of small molecules on silicon and metals, lower against the gas than experiments do, and was off by 0.38 eV on average (76% of their mean size, or 3.7 decades in a rate at 250 °C), and rev-vdW-DF2 by 0.30 eV (59%). A second check judged r²SCAN+rVV10's mean errors by pass marks that we fixed beforehand. Its measurements are mostly of small molecules, and its desorptions mostly of weakly bound ones, near 200 K. The 55 free-energy barriers to desorption from metals were 22% off, mostly too high, which passes, but is no better than guessing one value for all (rev-vdW-DF2 was 30% off, mostly too low, and misses). Without Au and Ag r²SCAN+rVV10's error is 32%, which would miss. The 31 on bare oxides and graphite were 18% off, which passes (rev-vdW-DF2 was 29% off, and misses). The 20 prefactors of desorption were 1.5 decades off, mostly too high, which only just passes, but is no better than guessing one value for all. The 16 free-energy barriers to a first reaction on metals were 26% off, mostly too low, which misses (rev-vdW-DF2 was 26% off, mostly too low, and misses). The 14 free-energy barriers to a layer's decomposition on metals were 51% off, mostly too high, which misses, and is no better than guessing one value for all (rev-vdW-DF2 was 50% off, and misses). The worst was four times too high, in a perfect layer that left its fragments no free site, and 3 more layers gave no value. The 10 chances that a precursor reacts at a collision were 4.2 decades off, too high in 8, which misses, and is no better than guessing one value for all (rev-vdW-DF2 was 4.0 decades off, too high in 8, and misses). About half of those references are our estimates from the dose that saturates a face, whereas the calculation is for its best site. The 12 chances that H₂ or CH₄ reacts at a collision with a metal were 1.6 decades off, too high in 12, which passes (rev-vdW-DF2 was 1.0 decades off, too high in 10, and passes). The 43 full layers' densities were 27% off, which misses. On metals the outcome was right for 42 of 43 molecules that react on heating, and 18 of 27 that leave whole, which misses. Another 5 of its slowest cases hadn't ended. No rate was checked for a precursor of Mo, Ru or Hf, on a native oxide, or for any precursor on a layer.", "In r²SCAN+rVV10, 39 bound states moved by 0.02 eV on average (1% of the binding), and by 0.2 eV at most. The tops of 34 fastest reactions moved by 0.11 eV (11% of the barrier): four were lower by 0.1 to 0.5 eV, and three were higher, the worst by 0.8 and 1.2 eV. Once a slower reaction's top fell by 0.5 eV, which made it the fastest. Both searches share their potentials and their rules for sites, so they can miss the same path.", "Outside the rates, energies are electronic ones, extrapolated to no smearing, with no zero-point, thermal or entropy terms and no spin–orbit coupling. They hold for this slab and coverage, and the slab's size wasn't varied for this case.", "The face is one ideal slab, without steps, defects or impurities other than any that its description names, and it carries one such molecule in each cell.", "These are calculated steps on ideal slabs, and no forecast of whether or where a film grows, even where the methods agree. A rule that we built on such steps called 22 of 50 published cases of selective deposition rightly (44%), where always saying “no selectivity” gets 25."], "binding": {"value": {"quantity": "adsorption energy, which is negative where it binds. With its sign turned it's the barrier to desorption, if none lies in the way of adsorption", "eV": {"r²SCAN+rVV10": -1.6, "optB88-vdW": -1.43, "rev-vdW-DF2": -1.3, "RPBE": 0.3}, "agreement": "The slab's 3 methods with dispersion agree on the sign, and span 0.30 eV, or 19% of r²SCAN+rVV10's value. RPBE, without dispersion, has the opposite sign to r²SCAN+rVV10."}, "relaxed_poses_above_the_lowest_in_r²SCAN+rVV10_eV": "0.00 (it reacted), 0.00 (it reacted), 0.16, 0.16, 0.98, 0.98. These are the relaxations' own energies, before any search for a lower magnetic state.", "held_by": "1 bond between its Si and the face's N and 2 bonds between its Cl and the face's Ti", "shortest_distances_Å": {"its Si to the face's N": 1.75, "its Cl to the face's Ti": 2.51}, "its_most_stretched_bond": "Si–Cl, by 18%", "states": {"the surface alone": {"bonded_neighbours_Å": {"Ti88": "N75 2.00, N101 2.12, N97 2.12, N100 2.12, N96 2.12", "N101": "Ti79 2.12, Ti88 2.12, Ti89 2.12, Ti91 2.12, Ti53 2.16"}, "bader_charges_e": {"Ti88": 1.84, "N101": -1.78}, "work_function_eV": 2.79, "d_band_centres_from_the_fermi_level_eV": {"Ti88": 0.6}, "dipole_e_Å": -0.14}, "the free molecule": {"bonded_neighbours_Å": {"Si105": "C106 1.85, C110 1.85, Cl115 2.06, Cl114 2.06", "Cl114": "Si105 2.06"}, "bader_charges_e": {"Si105": 2.97, "Cl114": -0.79}, "homo_lumo_gap_eV": {"r²SCAN+rVV10": 7.33}}, "the bound molecule": {"bonded_neighbours_Å": {"Ti88": "N96 2.02, N75 2.08, N97 2.12, N100 2.14, N101 2.27, Cl114 2.51", "N101": "Si105 1.75, Ti89 2.25, Ti91 2.25, Ti88 2.27, Ti79 2.27, Ti53 2.42", "Si105": "N101 1.75, C110 1.88, C106 1.88, Cl115 2.42, Cl114 2.43", "Cl114": "Si105 2.43, Ti88 2.51"}, "bader_charges_e": {"Ti88": 1.87, "N101": -2.13, "Si105": 2.9, "Cl114": -0.75, "sum over the atoms from the gas": -0.01}, "work_function_eV": 3.33, "dipole_e_Å": -0.51}}, "vibrations": {"method": "r²SCAN+rVV10, harmonic, with imaginary wavenumbers written as negative", "moving_atoms": "C2H6Cl2NSi", "zero_point_energy_less_the_reactants_eV": 0.02, "wavenumbers_per_cm": [3100, 3100, 3089, 3088, 3007, 3006, 1445, 1442, 1441, 1433, 1264, 1258, 857, 837, 813, 780, 748, 697, 586, 453, 438, 326, 318, 272, 244, 219, 207, 193, 175, 153, 151, 135, 121, 89, 75, 73]}, "positions_Å": "Ti53 7.04 7.87 10.28; N75 4.98 7.46 10.25; Ti79 9.24 8.30 12.33; Ti88 4.85 7.44 12.33; Ti89 6.62 10.04 12.27; Ti91 7.47 5.70 12.27; N96 2.87 7.03 12.35; N97 4.55 9.54 12.35; N100 5.38 5.36 12.35; N101 7.04 7.87 12.70; Si105 7.04 7.87 14.45; C106 7.38 6.18 15.20; H107 8.38 5.81 14.94; H108 7.35 6.27 16.29; H109 6.61 5.46 14.93; C110 6.70 9.56 15.20; H111 6.72 9.47 16.29; H112 5.71 9.93 14.94; H113 7.48 10.28 14.93; Cl114 4.69 7.40 14.84; Cl115 9.39 8.34 14.84"}, "reactions": [{"sort": "scission of its Si–Cl bond", "equation": "SiMe₂Cl₂ → SiMe₂Cl* + Cl*", "reacting_bonds": {"where_the_path's_search_began": "with only the ligand brought to a Ti atom bonded to five N", "bonds_to_break": ["Si105–Cl114"], "pairs_that_the_search_drew_together": ["Cl114–Ti81"]}, "outcome": "One saddle was found on the path.", "doubts": ["Some of these results are doubtful; see the notes after them."], "values": [{"quantity": "barrier, from the bound molecule to the highest saddle", "eV": {"r²SCAN+rVV10": 0.21, "optB88-vdW": 0.18, "rev-vdW-DF2": 0.21, "RPBE": 0.14}, "agreement": "The slab's 3 methods with dispersion span 0.03 eV, or 14% of r²SCAN+rVV10's value."}, {"quantity": "energy of the highest saddle, from the reactants apart", "eV": {"r²SCAN+rVV10": -1.4, "optB88-vdW": -1.26, "rev-vdW-DF2": -1.1, "RPBE": 0.44}, "agreement": "The slab's 3 methods with dispersion agree on the sign, and span 0.30 eV, or 21% of r²SCAN+rVV10's value. RPBE, without dispersion, has the opposite sign to r²SCAN+rVV10."}, {"quantity": "reaction energy with all the products on the surface, from the reactants apart", "eV": {"r²SCAN+rVV10": -1.73, "optB88-vdW": -1.58, "rev-vdW-DF2": -1.41, "RPBE": -0.01}, "agreement": "The slab's 3 methods with dispersion agree on the sign, and span 0.32 eV, or 18% of r²SCAN+rVV10's value."}], "notes": ["In the potential, 1 of the 18 paths that were found reached the product with no saddle."], "states": [{"state": "the path's start", "is": "a minimum", "energy_eV": -1.6, "lengths_Å": {"Si105–Cl114": 2.42, "Cl114–Ti81": 3.84}, "bonded_neighbours_Å": {"Ti81": "N68 1.99, N98 2.10, N103 2.11, N102 2.12, N94 2.13", "Si105": "N92 1.75, C106 1.88, C110 1.88, Cl114 2.42, Cl115 2.43", "Cl114": "Si105 2.42, Ti80 2.51"}, "bader_charges_e": {"Ti81": 1.84, "Si105": 2.9, "Cl114": -0.75, "sum over the atoms from the gas": -0.01}, "work_function_eV": 3.33, "dipole_e_Å": -0.51, "other_bonds_since_the_reactants": "Ti80–Cl114, Ti83–Cl115 and N92–Si105 formed"}, {"state": "the saddle", "is": "a saddle", "energy_eV": -1.4, "lengths_Å": {"Si105–Cl114": 3.48, "Cl114–Ti81": 2.86}, "imaginary_wavenumber_per_cm": 56, "bonded_neighbours_Å": {"Ti81": "N68 2.06, N98 2.12, N103 2.12, N102 2.12, N94 2.14, Cl114 2.86", "Si105": "N92 1.73, C110 1.86, C106 1.87, Cl115 2.17", "Cl114": "Ti80 2.70, Ti81 2.86"}, "bader_charges_e": {"Ti81": 1.87, "Si105": 2.96, "Cl114": -0.76, "sum over the atoms from the gas": -0.02}, "work_function_eV": 3.36, "dipole_e_Å": -0.53, "other_bonds_since_the_reactants": "Ti80–Cl114, Ti83–Cl115 and N92–Si105 formed"}, {"state": "the path's end", "is": "a minimum", "energy_eV": -1.73, "lengths_Å": {"Si105–Cl114": 4.71, "Cl114–Ti81": 2.39}, "bonded_neighbours_Å": {"Ti81": "N98 2.11, N103 2.12, N102 2.13, N94 2.15, N68 2.18, Cl114 2.39", "Si105": "N92 1.72, C110 1.86, C106 1.86, Cl115 2.14", "Cl114": "Ti81 2.39"}, "bader_charges_e": {"Ti81": 1.94, "Si105": 2.98, "Cl114": -0.73, "sum over the atoms from the gas": 0.01}, "work_function_eV": 3.38, "dipole_e_Å": -0.54, "other_bonds_since_the_reactants": "Ti83–Cl115 and N92–Si105 formed"}], "vibrations_at_its_top": {"method": "r²SCAN+rVV10, harmonic, with imaginary wavenumbers written as negative", "moving_atoms": "C2H6Cl2NSi", "zero_point_energy_less_the_reactants_eV": 0.01, "wavenumbers_per_cm": [3129, 3108, 3080, 3072, 3001, 2985, 1444, 1439, 1429, 1416, 1275, 1259, 845, 827, 789, 776, 758, 693, 623, 434, 431, 391, 268, 257, 231, 198, 193, 189, 171, 153, 137, 103, 101, 78, 67, -50]}, "positions_Å": {"the saddle": "N68 8.29 1.65 10.26; Ti80 10.72 0.15 12.35; Ti81 8.29 1.65 12.32; Ti83 11.62 -4.26 12.29; N92 11.17 -2.07 12.72; N94 10.38 2.13 12.26; N98 6.21 1.24 12.39; N102 8.67 -0.44 12.28; N103 7.87 3.73 12.39; Si105 11.09 -2.25 14.44; C106 9.35 -2.35 15.11; H107 9.41 -2.35 16.20; H108 8.73 -1.50 14.83; H109 8.88 -3.30 14.83; C110 12.34 -1.26 15.39; H111 12.30 -1.53 16.44; H112 12.17 -0.18 15.29; H113 13.36 -1.49 15.05; Cl114 9.68 0.92 14.71; Cl115 11.74 -4.26 14.92", "the path's end": "N68 8.29 1.66 10.26; Ti81 8.26 1.65 12.44; Ti83 11.62 -4.26 12.29; N92 11.18 -2.05 12.71; N94 10.37 2.08 12.35; N98 6.20 1.24 12.34; N102 8.70 -0.42 12.33; N103 7.86 3.74 12.34; Si105 11.07 -2.17 14.43; C106 9.34 -2.04 15.11; H107 9.37 -2.36 16.16; H108 8.98 -1.00 15.08; H109 8.59 -2.69 14.64; C110 12.23 -1.07 15.36; H111 12.19 -1.31 16.43; H112 11.96 -0.01 15.24; H113 13.28 -1.17 15.05; Cl114 8.31 1.63 14.83; Cl115 11.67 -4.15 14.97"}, "notes_on_the_results": {"doubts": ["Another proposed path, which might be lower, came to nothing in DFT. It reacted in another way first."]}}], "other_sorts_that_were_searched": [{"sort": "scission of one of its C–H bonds on the face's metal atoms", "equation": "SiMe₂Cl₂ → C₂H₅Cl₂Si* + H*, by C–H scission, on the face's metal atoms", "outcome": "The potential ranked it behind those above, so DFT didn't follow it."}, {"sort": "scission of one of its C–H bonds at the face's N", "equation": "SiMe₂Cl₂ → C₂H₅Cl₂Si* + H*, by C–H scission, with the H going to the face's N", "outcome": "The potential ranked it behind those above, so DFT didn't follow it."}], "rates": {"about": "Rates are by transition-state theory, from each named method's energies on r²SCAN+rVV10's structures, with a value for each temperature. The spread is the range of the methods' logarithms. rev-vdW-DF2 and optB88-vdW are close kin, so their agreement shows little. Gases are ideal, with their translation, rigid rotation, symmetry number and spin. Calculated vibrations are r²SCAN+rVV10's harmonic ones, of the whole molecule and of the surface's light atoms that it engages. A small imaginary one counts as real, and any under 50 cm⁻¹ is raised to that. Every site is taken to cover 0.2 nm², to match the calculated one, to ignore its neighbours and to trap each molecule that strikes it while it's empty. Desorption follows from that by detailed balance. “At once” marks a constant over kT/h, about 10¹³ s⁻¹, where this theory fails and no spread is given. A reaction's rate is how fast an unreacted site is converted for good, if that were its only reaction. A product can fall back until its by-product leaves, or until a further step uses it up, which is assumed to take a second. Only the time that a site spends unreacted is counted, so a rate can exceed that step's. The rate includes the wait for a molecule, so it can't exceed the collisions, and methods that all reach that limit may still differ on the barrier. Tunnelling, other conformers and a weakly bound molecule's free gliding are left out, so the spread isn't the whole error. These are single steps on an ideal face, and not rates of growth.", "celsius": [150, 250, 350, 450], "gas_pressure_Pa": 10, "log10_collisions_with_a_site_per_second": [4.4, 4.3, 4.3, 4.2], "the_whole_molecule": {"vibrations": "calculated", "entropy_of_adsorption_J_per_mol_K_at_250_C_and_1_bar": -187, "desorption": {"log10_prefactor_per_second_at_250_C": 17.9, "arrhenius_activation_energy_eV_at_250_C": {"r²SCAN+rVV10": 1.5, "rev-vdW-DF2": 1.2, "optB88-vdW": 1.33}, "log10_rate_constant_per_second": {"r²SCAN+rVV10": [0.0, 3.4, 5.7, 7.4], "rev-vdW-DF2": [3.5, 6.3, 8.1, 9.4], "optB88-vdW": [2.0, 5.0, 7.1, 8.5], "spread": [3.5, 2.9, 2.4, 2.0]}}, "log10_share_of_sites_taken_if_it_did_not_react": {"r²SCAN+rVV10": [0.0, -0.1, -1.5, -3.1], "rev-vdW-DF2": [-0.1, -2.0, -3.9, -5.2], "optB88-vdW": [0.0, -0.8, -2.8, -4.3], "spread": [0.1, 1.9, 2.4, 2.1]}}, "reactions": [{"equation": "SiMe₂Cl₂ → SiMe₂Cl* + Cl*", "note": "By r²SCAN+rVV10 at 150 °C its product mostly falls back, so its rate rests on the assumed further step, and would be higher if that is quicker.", "vibrations": "calculated", "over_its_transition_state_from_the_bound_molecule": {"log10_prefactor_per_second_at_250_C": 12.8, "arrhenius_activation_energy_eV_at_250_C": {"r²SCAN+rVV10": 0.2, "rev-vdW-DF2": 0.2, "optB88-vdW": 0.17}, "log10_rate_constant_per_second": {"r²SCAN+rVV10": [10.4, 10.9, 11.2, 11.4], "rev-vdW-DF2": [10.4, 10.9, 11.2, 11.4], "optB88-vdW": [10.8, 11.2, 11.4, 11.6], "spread": [0.4, 0.3, 0.2, 0.2]}}, "log10_reverse_rate_constant_per_second": {"r²SCAN+rVV10": [8.5, 9.2, 9.7, 10.1], "rev-vdW-DF2": [8.7, 9.4, 9.9, 10.2], "optB88-vdW": [8.5, 9.3, 9.8, 10.1], "spread": [0.2, 0.2, 0.2, 0.1]}, "log10_rate_of_first_reaching_its_product_per_site_per_second": {"r²SCAN+rVV10": [4.4, 4.3, 4.3, 4.2], "rev-vdW-DF2": [4.4, 4.3, 4.3, 4.2], "optB88-vdW": [4.4, 4.3, 4.3, 4.2], "spread": [0.0, 0.0, 0.0, 0.0]}, "log10_rate_per_site_per_second": {"r²SCAN+rVV10": [2.0, 1.6, 0.0, -1.8], "rev-vdW-DF2": [1.7, -0.5, -2.6, -4.0], "optB88-vdW": [2.3, 1.1, -1.2, -2.8], "spread": [0.6, 2.1, 2.6, 2.2]}}]}, "run_times": ["placing of the adsorbate's starts, by geometry alone: 3 s on 4 vCPUs (Intel Xeon).", "relaxations with a learned potential, and not DFT, 2 runs (115 atoms): 2 to 36 s each on one shared H100.", "anneals by molecular dynamics, and relaxations with a learned potential, and not DFT, 2 runs (115 atoms): 31 to 58 s each on one shared H100.", "search for poses with the learned potential PET-MAD-S 1.6.0 and D3 (115 atoms): 846 s on 16 vCPUs (Intel Xeon).", "r²SCAN+rVV10 relaxation, with the learned potential PET-MAD choosing the steps, 8 runs (104 to 115 atoms): 114 to 373 s each on 16 vCPUs (AMD EPYC, Intel Xeon).", "r²SCAN+rVV10 single point, with a search for lower electronic states, 6 runs (104 to 115 atoms): 593 to 1,108 s each on 16 vCPUs (AMD EPYC, Intel Xeon).", "r²SCAN+rVV10 relaxation of a molecule in the DFT code, with the learned potential PET-MAD choosing the steps (11 atoms): 39 s on 8 vCPUs (Intel Xeon).", "r²SCAN+rVV10 single point of a molecule in the DFT code, with a search for lower electronic states (11 atoms): 45 s on 8 vCPUs (Intel Xeon).", "search for the step's paths with the learned potential PET-MAD and D3(BJ), 3 runs (115 atoms): 2,582 to 4,338 s each on 16 vCPUs (AMD EPYC, Intel Xeon).", "r²SCAN+rVV10 search for saddles and their ends in the DFT code, with the learned potential PET-MAD choosing the steps (115 atoms): 2,552 s on 32 vCPUs (AMD EPYC).", "rev-vdW-DF2 single point of a molecule in the DFT code, with a search for lower electronic states (11 atoms): 29 s on 8 vCPUs (Intel Xeon).", "optB88-vdW single point of a molecule in the DFT code, with a search for lower electronic states (11 atoms): 28 s on 8 vCPUs (Intel Xeon).", "RPBE single point of a molecule in the DFT code, with a search for lower electronic states (11 atoms): 15 s on 8 vCPUs (Intel Xeon).", "rev-vdW-DF2 single point, with a search for lower electronic states, 2 runs (104 to 115 atoms): 332 to 510 s each on 16 vCPUs (AMD EPYC).", "optB88-vdW single point, with a search for lower electronic states, 2 runs (104 to 115 atoms): 279 to 388 s each on 16 vCPUs (AMD EPYC).", "RPBE single point, with a search for lower electronic states, 2 runs (104 to 115 atoms): 323 to 505 s each on 16 vCPUs (AMD EPYC).", "rev-vdW-DF2 single points on 3 structures in the DFT code, with a search for lower electronic states (115 atoms): 1,105 s on 16 vCPUs (AMD EPYC).", "optB88-vdW single points on 3 structures in the DFT code, with a search for lower electronic states (115 atoms): 1,053 s on 16 vCPUs (AMD EPYC).", "RPBE single points on 3 structures in the DFT code, with a search for lower electronic states (115 atoms): 1,136 s on 16 vCPUs (AMD EPYC).", "r²SCAN+rVV10 force constants by finite differences in the DFT code, 5 runs (104 to 115 atoms): 288 to 9,719 s each on 16 vCPUs (AMD EPYC, Intel Xeon).", "r²SCAN+rVV10 force constants by finite differences in the DFT code (11 atoms): 296 s on 8 vCPUs (AMD EPYC)."]}